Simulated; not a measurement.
{"formula": "Ca3Ni2Ga2", "space_group": "Pbcm", "property": "core-level shift in X-ray photoemission", "of": {"line": "Ca 2p", "reference": "calcium, in space group 225"}, "method": {"name": "r²SCAN without spin–orbit coupling, with a core electron lifted to the Fermi level on one atom in a supercell of 56 atoms, and the valence electrons relaxed (ΔSCF). Our own script subtracts the reference crystal's result", "program": "VASP 6.6.1", "known_error": "In our tests on 43 lines of metals it missed the measured shifts by 0.3 eV on average, and Pd's and Pt's in intermetallics were about 0.6 too high."}, "notes": ["The sites of Ca are numbered as the structure lists them, and a value without a site is the mean over its atoms.", "A positive shift is a higher binding energy than the reference's. The initial-state part is from the level's depth in the ground state, and the screening part is positive where the hole is screened less well than in the reference. Satellites, vibrations and surfaces are left out.", "The level's depth is from the crystal's own cell, and the screening part from two runs of the supercell with the same settings, with the hole and without. There the hole's atom is a species of its own, and the others may have softer PAW files.", "The reference was calculated at its measured structure."], "structure": {"cell": {"a": 5.71, "b": 7.862, "c": 13.069}, "sites": [["Ca", "4d", 0.1452, 0.2348, 0.25], ["Ca", "8e", 0.3582, 0.6085, 0.5988], ["Ni", "8e", 0.1231, 0.5261, 0.0873], ["Ga", "4c", 0.1129, 0.25, 0], ["Ga", "4d", 0.3233, 0.5826, 0.25]], "relaxed_in": "r²SCAN", "starting_structure": "a calculated one from the Alexandria database"}, "values": {"binding_energy_from_the_fermi_level_eV": 345.24, "binding_energy_shift_eV": -0.96, "initial_state_part_eV": -1.34, "screening_part_eV": 0.37, "binding_energy_from_the_fermi_level_by_site_eV": {"Ca1": 345.11, "Ca2": 345.3}, "binding_energy_shift_by_site_eV": {"Ca1": -1.09, "Ca2": -0.9}, "initial_state_part_by_site_eV": {"Ca1": -1.47, "Ca2": -1.27}, "screening_part_by_site_eV": {"Ca1": 0.38, "Ca2": 0.37}, "counted_from": "the Fermi level", "reference_counted_from": "the Fermi level"}, "ground_state": {"method": "r²SCAN", "program": "our DFT code", "energy_above_hull_meV_per_atom": 0, "magnetic_order": "none"}, "run_times": {"this_property": ["VASP, r²SCAN ground state with its core levels, 2 runs: 11 s (1 atom, 17×17×17 k-mesh) and 28 min (28 atoms, 150 k-points) on 16 vCPUs.", "VASP, r²SCAN ΔSCF core-level binding energy from a ground state and a core-hole run, 3 runs: from 15 min (27 atoms, 3×3×3 k-mesh) to 55 min (56 atoms, 24 k-points) on 16 vCPUs, summing to 1.8 h.", "Together these used 37 vCPU-hours.", "Its runs, timed or not, include those on its reference."]}}